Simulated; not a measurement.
{"formula": "YAgTe2", "space_group": "C2", "property": "relaxed structure and formation energy", "method": {"name": "r²SCAN+rVV10", "program": "dft"}, "notes": ["The values with spin–orbit coupling rest on a further run, with no atom moved. All the others leave it out.", "The hull is built from a list of measured and predicted phases of these elements, in the same method. Most of those were relaxed by a learned potential and then loosely by DFT, which in a few left the potential's cell as it was.", "In our tests the cohesive energies of 22 transition metals missed by 0.4 eV per atom on average, and a compound carries its elements' errors in proportion.", "A label such as Te1 counts that element's sites, in the structure's order.", "The formation energy is relative to fcc Ag, hcp Y (ferromagnetic in r²SCAN+rVV10, unlike the real metal; the moments lower that metal by about 40 meV per Y atom) and trigonal Te.", "r²SCAN+rVV10 puts Cu's and Ag's filled d levels too high, so such a compound's gap is typically 0.6 to 1.1 eV too narrow, and can close."], "caution": "Some of these results are doubtful; see the notes after them.", "structure": {"cell": {"a": 13.876, "b": 6.092, "c": 6.1, "beta": 115.98}, "sites": [["Ag", "4c", 0.0936, 0, 0.2446], ["Y", "4c", 0.1212, 0.5959, 0.8726], ["Te", "4c", 0.1231, 0.5515, 0.3707], ["Te", "4c", 0.1326, 0.0897, 0.8336]], "relaxed_in": "r²SCAN+rVV10", "before_relaxation": {"source": "a calculated one from the Alexandria database", "space_group": "C2", "cell": {"a": 13.989, "b": 6.214, "c": 6.064, "beta": 114.81}, "sites": [["Ag", "4c", 0.089, 0, 0.2511], ["Y", "4c", 0.1213, 0.628, 0.8668], ["Te", "4c", 0.1191, 0.56, 0.3635], ["Te", "4c", 0.1341, 0.1162, 0.843]]}}, "values": {"formation_energy_eV_per_atom": -1.023, "energy_above_hull_meV_per_atom": 60, "cohesive_energy_eV_per_atom": 4.15, "band_gap_eV": 0.7, "gap_is_direct": false, "least_direct_gap_eV": 1.5, "density_g_per_cm3": 6.48, "volume_Å3_per_atom": 28.97, "magnetic_order": "none", "formation_energy_with_spin_orbit_eV_per_atom": -1.015, "band_gap_with_spin_orbit_eV": 0.69, "least_direct_gap_with_spin_orbit_eV": 1.32, "dimensions_of_bonding": 3, "is_polar": true, "nearest_neighbours_Å": {"Ag–Te": 2.82, "Y–Te": 3.03}, "neighbours": {"Ag": "6 Te (3 at 2.82 to 3.01 and 3 at 3.43 to 3.60 Å), 1 Ag at 2.98 Å and 1 Y at 3.48 Å [AgTe₆ octahedron, uneven bonds, angles 70 to 114°]", "Y": "6 Te at 3.03 to 3.10 Å and 1 Ag at 3.48 Å [YTe₆ octahedron, angles 79 to 101°]", "Te1": "3 Ag (1 at 2.82, 1 at 3.43 and 1 at 3.60 Å) and 3 Y (1 at 3.04, 1 at 3.06 and 1 at 3.09 Å)", "Te2": "3 Ag (1 at 2.84, 1 at 3.01 and 1 at 3.44 Å) and 3 Y (1 at 3.03, 1 at 3.09 and 1 at 3.10 Å)"}, "lowest_mixture_of_other_formulas": [{"formula": "Y2Te3", "space_group": "Fddd", "share_of_atoms": 0.625, "formation_energy_eV_per_atom": -1.685, "structure_is_from": "the Materials Project"}, {"formula": "Ag2Te", "space_group": "P2_1/c", "share_of_atoms": 0.375, "formation_energy_eV_per_atom": -0.081, "structure_is_from": "the Materials Project"}], "energy_above_that_mixture_meV_per_atom": 60}, "measured": ["Measured on AgYTe2 (trigonal, CuScS2 type, P3m1): density 6.6 g/cm³ (X-ray)."], "notes_on_the_results": {"notes": ["DFT reaches this structure both by itself and after a learned potential has taken the relaxation's first steps. No distortion of lower symmetry was looked for, except any that an order of spins or orbitals brings, so the crystal may be unstable against one.", "With a gap as narrow as this crystal's, r²SCAN+rVV10 can put the wrong valley lowest, as it does in Ge.", "Through its 6 Te, Ag shares edges with 4 Ag and 8 Y, and corners with 4 Ag (Ag–Te–Ag 153 to 154°) and 2 Y. Through its 6 Te, Y shares edges with 8 Ag and 4 Y, and corners with 2 Ag and 4 Y (Y–Te–Y 167 to 170°).", "Another structure of this formula, one from the Materials Project in space group P-42_1m, lies 58 meV per atom below the crystal. That structure has a formation energy of −1.082 eV per atom and 29.3 Å³ per atom, and is listed with 8 atoms in its primitive cell. On its own mesh of k-points, that structure's gap is 1.1 eV in r²SCAN+rVV10. The Materials Project or the COD lists a sample in that space group.", "No moments survive from a start with parallel spins.", "The band gap is indirect, from the zone-boundary point k = (0.5, 0.5, −0.5) to the zone-boundary point k = (1, 0, 0). The least direct gap lies at Γ. Here k is in the reciprocal axes of the conventional cell."], "on_the_method": {"known_error": "On compounds with a large volume per atom in our tests, it missed measured formation enthalpies by 0.06 eV per atom and volumes by 1.7% on average. Its competing phases and elements may have used any of our builds. Put on one zero, their energies agreed within 0.13 meV per atom in nine of ten, but about one magnetic run in fifty ended in another state."}}, "run_times": {"relaxation_and_ground_state": ["The learned potential PET-MAD, first guess at the structure, which DFT may not use (8 atoms): 10 s on 4 vCPUs (Intel Xeon).", "r²SCAN+rVV10 single point, 4 runs (8 atoms): from 13 s (48 k-points) to 31 s (200 k-points) on 4 vCPUs (Intel Xeon), summing to 93 s.", "r²SCAN+rVV10 single point, 2 runs (8 atoms, 6×6×6 k-mesh): 8 to 14 s each on 16 vCPUs.", "r²SCAN+rVV10 relaxation (8 atoms, 75 k-points, 8 steps): 15 s on 16 vCPUs (Intel Xeon).", "r²SCAN+rVV10 relaxation (8 atoms, 36 k-points, 5 steps): 25 s on 4 vCPUs (Intel Xeon).", "r²SCAN+rVV10 single point with band energies (8 atoms, 96 k-points, bands at 185 k-points): 24 s on 16 vCPUs (Intel Xeon).", "r²SCAN+rVV10 single point with band energies, 3 runs (8 atoms, 96 k-points): from 22 s (bands at 15 k-points) to 32 s (bands at 41 k-points) on 4 vCPUs (Intel Xeon), summing to 78 s.", "r²SCAN+rVV10+SOC single point with band energies (8 atoms, 48 k-points, bands at 11 k-points): 18 s on 16 vCPUs (Intel Xeon).", "Together these used 35 vCPU-minutes."]}}